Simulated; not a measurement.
{"formula": "W3Fe3N", "space_group": "Fd-3m", "property": "surface energy and work function", "of": {"face": "(1 0 0)", "terminations": ["N (out of Fe2N2), with 2 Fe at 0.48 Å beneath it as cut", "Fe2N (out of Fe2N2), with 2 Fe at 0.48 Å beneath it as cut"]}, "method": {"name": "r²SCAN on a slab", "program": "dft", "known_error": "In our r²SCAN tests on four faces of Fe and Ni, work functions were 0.25 to 1.0 eV too low, and Fe's mean surface energy matched measurement; other magnets' are untested."}, "notes": ["The slab was started in the crystal's magnetic order, and no other was tried at the face.", "The surface stress is rough: in our test on one face of a metal, it went from 0.8 to 1.9 N/m with the mesh and the thickness.", "The moments are sizes, for each element's outermost atoms, however deep those lie. Each is within a sphere whose radius is about 0.4 of its atom's shortest bond, so a change in that bond at the face changes the value by that alone.", "The cut shares one plane's atoms unevenly between the two sides, and a face that ends in a whole plane can have very different values.", "The cut breaks 29.1 W–Fe (2.67 to 2.79 Å), 19.4 W–W (2.91 to 3.10 Å), 9.7 Fe–Fe (2.40 Å) and 9.7 W–N (2.12 Å) bonds per nm², for the two new faces together.", "The slab's two sides differ, so its energy and stress are their means, and any pair of numbers is in the order of the terminations.", "The slab is bare and stoichiometric. A learned potential (PET-OMat) chose its cut and starting positions, from which r²SCAN relaxed it, with its middle held. A reconstruction may have been missed, and no other thickness was tried.", "The values leave out spin–orbit coupling.", "The remaining notes are on the crystal's structure and ground state.", "r²SCAN can give a metal moments that are too large, or that the real one lacks, and can choose the wrong order.", "r²SCAN puts the magnetic metals Cr, Fe and Co too low in energy beside many of their compounds, so this crystal's energy above the hull may be too high."], "values": {"mean_surface_energy_J_per_m2": 2.92, "work_function_eV": [4.52, 4.31], "mean_tensile_surface_stress_averaged_over_directions_N_per_m": 2.5, "outer_atoms_move_out_from_slab_middle_A": [{"N": -0.34}, {"Fe": -0.14, "N": -0.32}], "moment_within_spheres_of_topmost_atoms_μB": [{"Fe": 2.99}, {"Fe": 3.0}], "their_moment_within_spheres_in_the_crystal_μB": [{"Fe": 2.69}, {"Fe": 2.57}]}, "structure": {"origin_choice": 2, "cell": {"a": 11.128}, "sites": [["W", "48f", 0.4282, 0.125, 0.125], ["Fe", "16c", 0, 0, 0], ["Fe", "32e", 0.2069, 0.2069, 0.2069], ["N", "16d", 0.5, 0.5, 0.5]], "relaxed_in": "r²SCAN", "starting_structure": "a calculated one from the Materials Project", "slab": {"atoms": 56, "thickness_A": 11.1, "surface_cell": {"a": 7.87, "b": 7.87, "gamma": 90.0}}}, "ground_state": {"method": "r²SCAN", "program": "dft", "energy_above_hull_meV_per_atom": 92, "magnetic_order": "ferromagnetic"}, "notes_on_the_results": {"notes": ["Another cut of this face gives 2.9 J/m², as the mean of its two sides.", "Another cut of this face gives 2.91 J/m²."]}, "run_times": {"this_property": ["The learned potential PET-OMat, first guess at the structure, which DFT may not use (28 atoms): 9 s on 4 vCPUs (AMD EPYC).", "The learned potential PET-OMat, screening and relaxations of candidate slabs, 3 runs (at most 96 atoms): from 51 s to 94 s (both of those: 1 face) on 16 vCPUs (Intel Xeon), summing to 3.9 min.", "r²SCAN relaxation in a fixed cell, 5 runs (spin-polarised, cell with vacuum): from 2.4 min (56 atoms, 25 k-points, 7 steps) to 7.0 min (84 atoms, 20 k-points, 6 steps) on 16 vCPUs (AMD EPYC), summing to 20 min.", "r²SCAN relaxation in a fixed cell (56 atoms, 25 k-points, spin-polarised, cell with vacuum, 8 steps): 10 s on one H100 GPU.", "r²SCAN single point, 3 runs (spin-polarised): from 4.7 min (56 atoms, 49 k-points, cell with vacuum) to 16 min (28 atoms, 539 k-points) on 4 vCPUs, summing to 27 min.", "r²SCAN single point, 3 runs (spin-polarised): from 8 s (56 atoms, 49 k-points, cell with vacuum) to 11 s (84 atoms, 35 k-points, cell with vacuum) on one H100 GPU, summing to 29 s.", "r²SCAN single point, 3 runs (spin-polarised, cell with vacuum): from 3.4 min (56 atoms, 49 k-points) to 15 min (84 atoms, 35 k-points) on 16 vCPUs, summing to 22 min.", "Together these used 14 vCPU-hours and 38 s of an H100.", "These runs were for 6 cuts of its faces together."]}}